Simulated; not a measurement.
{"title": "Selective deposition: the packing of a layer of triazole [1,2,4-triazole] on bare Ru(0001)", "series": [{"series": "Selective deposition: a layer of triazole [1,2,4-triazole] on each surface", "what_changes": "the surface"}, {"series": "Selective deposition: a layer of each inhibitor on bare Ru(0001)", "what_changes": "the inhibitor"}], "layer": "a layer of C₂H₃N₃ from triazole, held by N–Ru and C–Ru bonds", "equation": "triazole → C₂H₃N₃*", "notation": "A star marks what is bound to the surface.", "method": {"slab": "The slab was cut from the bulk crystal, with 4 atomic layers. The lowest 2 are held at the bulk's places. Its pattern was then repeated in a wider cell. For this record DFT relaxed all but the 50 held atoms of the slab's 100 (Ru₁₀₀), in a periodic cell of 13.49 by 13.49 Å at 120° (1.57 nm²) that is 25 Å high.", "dft": "Plane-wave PAW DFT, with a cutoff of 510 eV (around which the plane waves fade out), a 2×2 mesh of k-points shifted from Γ by 0.5 and 0.5 of a step, Gaussian smearing of 0.2 eV and a dipole correction. Each gas is one molecule in a box, at the same cutoff. Structures were converged on r²SCAN+rVV10's own forces, nearly always to 0.04 eV/Å, and to 0.1 unless a doubt says otherwise, by our optimiser, in which a learned potential only chooses the next point. Each energy is then a single point with a search for lower electronic states, magnetic ones included. The values in optB88-vdW, rev-vdW-DF2 and RPBE are such single points on r²SCAN+rVV10's structures, and not those methods' own minima or saddles. RPBE has no dispersion term, so can put a state that dispersion binds, as it does a large adsorbed molecule, far too high.", "form": "Its form is the product of a first reaction on the clean face: scission of its N–N bond. Our rule on r²SCAN+rVV10's rates picked it as the likeliest to last, of the forms that were calculated.", "search": "Molecules were added one at a time, from 693 starts in all, which the potential PET-MAD (PET-MAD-S 1.6, learned from r²SCAN without spin), with D3(BJ) added, relaxed and ranked. The molecules could change their sites, and evenly spaced starts were tried too. The best were also annealed from 450 K with a second learned potential. At each listed coverage DFT took a few steps from the best few of each search, and relaxed the lowest. A lower packing may exist."}, "known_errors": ["This method's transition states missed our check against measurements: r²SCAN+rVV10 put 18 of 19, mostly of small molecules on silicon and metals, lower against the gas than experiments do, and was off by 0.38 eV on average (76% of their mean size, or 3.7 decades in a rate at 250 °C), and rev-vdW-DF2 by 0.30 eV (59%). A second check judged r²SCAN+rVV10's mean errors by pass marks that we fixed beforehand. Its measurements are mostly of small molecules, and its desorptions mostly of weakly bound ones, near 200 K. The 55 free-energy barriers to desorption from metals were 22% off, mostly too high, which passes, but is no better than guessing one value for all (rev-vdW-DF2 was 30% off, mostly too low, and misses). Without Au and Ag r²SCAN+rVV10's error is 32%, which would miss. The 31 on bare oxides and graphite were 18% off, which passes (rev-vdW-DF2 was 29% off, and misses). The 20 prefactors of desorption were 1.5 decades off, mostly too high, which only just passes, but is no better than guessing one value for all. The 16 free-energy barriers to a first reaction on metals were 26% off, mostly too low, which misses (rev-vdW-DF2 was 26% off, mostly too low, and misses). The 14 free-energy barriers to a layer's decomposition on metals were 51% off, mostly too high, which misses, and is no better than guessing one value for all (rev-vdW-DF2 was 50% off, and misses). The worst was four times too high, in a perfect layer that left its fragments no free site, and 3 more layers gave no value. The 10 chances that a precursor reacts at a collision were 4.2 decades off, too high in 8, which misses, and is no better than guessing one value for all (rev-vdW-DF2 was 4.0 decades off, too high in 8, and misses). About half of those references are our estimates from the dose that saturates a face, whereas the calculation is for its best site. The 12 chances that H₂ or CH₄ reacts at a collision with a metal were 1.6 decades off, too high in 12, which passes (rev-vdW-DF2 was 1.0 decades off, too high in 10, and passes). The 43 full layers' densities were 27% off, which misses. On metals the outcome was right for 42 of 43 molecules that react on heating, and 18 of 27 that leave whole, which misses. Another 5 of its slowest cases hadn't ended. No rate was checked for a precursor of Mo, Ru or Hf, on a native oxide, or for any precursor on a layer.", "Of 30 random early layers that were searched again, twice as hard and from another seed, 28 (nine on conductors) were compared in r²SCAN+rVV10, as the other two had since been given another form. The full layer's count changed in 10 (36%), by one molecule in seven and by two in three, so its density is rough. At the same coverage the mean energy of adding moved by 0.05 eV on average (4% of its mean size), either way. The first molecule's moved by over 0.1 eV in five, and by 0.69 eV (32%) at most.", "Every molecule takes one form, that of the first on the clean face, and counts only if it lies about as close to the face as that. Later reactions, such as further bonds to the face or cross-links, are left out, as are the barriers to adding each molecule. The cell holds a whole number of molecules, so the density comes in steps of 0.63 per nm². A real layer has disorder and gaps that so small a cell can't show.", "Energies are electronic ones, extrapolated to no smearing, with no zero-point, thermal or entropy terms and no spin–orbit coupling. They hold for this slab and coverage, and the slab's size wasn't varied for this case.", "These are calculated steps on ideal slabs, and no forecast of whether or where a film grows, even where the methods agree. A rule that we built on such steps called 22 of 50 published cases of selective deposition rightly (44%), where always saying “no selectivity” gets 25."], "coverages": {"about": "An energy of adding is the equation's, for each molecule that was added since the row before, and is negative where that is favourable. Heights are those of each molecule's top atom above the clean face's four highest heavy atoms. The hidden share and the widest opening (a circle's diameter) are of the molecules' van der Waals spheres, seen from straight above. The spacing is the mean distance to the nearest molecule's foot. Charges are Bader's, for each molecule's largest fragment. All but the energies are r²SCAN+rVV10's.", "in_order": [{"molecules": 0, "per_nm2": 0.0, "dipole_e_Å": 0.04, "work_function_eV": 5.14}, {"molecules": 1, "per_nm2": 0.6, "energy_of_adding_eV": {"r²SCAN+rVV10": -3.58, "rev-vdW-DF2": -3.25, "optB88-vdW": -3.21, "RPBE": -1.77}, "bonds_to_the_face": {"C–Ru": {"for_each_molecule": 1.0, "mean_Å": 2.19}, "N–Ru": {"for_each_molecule": 5.0, "mean_Å": 2.09}}, "heights_Å": [3.6], "spacing_Å": 13.5, "hidden_share": 0.17, "widest_opening_Å": 9.6, "charge_e": -1.08, "dipole_e_Å": 0.59, "work_function_eV": 4.5}, {"molecules": 2, "per_nm2": 1.3, "bonds_to_the_face": {"C–Ru": {"for_each_molecule": 1.0, "mean_Å": 2.24}, "N–Ru": {"for_each_molecule": 5.0, "mean_Å": 2.12}}, "heights_Å": [3.6, 3.7], "spacing_Å": 6.2, "hidden_share": 0.33, "widest_opening_Å": 8.4, "charge_e": -1.08, "dipole_e_Å": 1.07, "work_function_eV": 3.93}, {"molecules": 3, "per_nm2": 1.9, "bonds_to_the_face": {"C–Ru": {"for_each_molecule": 1.0, "mean_Å": 2.22}, "N–Ru": {"for_each_molecule": 5.0, "mean_Å": 2.11}}, "heights_Å": [3.5, 3.6, 3.7], "spacing_Å": 6.5, "hidden_share": 0.5, "widest_opening_Å": 4.9, "charge_e": -1.11, "dipole_e_Å": 1.45, "work_function_eV": 3.47}, {"molecules": 4, "per_nm2": 2.5, "bonds_to_the_face": {"N–Ru": {"for_each_molecule": 4.5, "mean_Å": 2.12}, "C–Ru": {"for_each_molecule": 0.5, "mean_Å": 2.22}}, "heights_Å": [3.3, 3.6, 3.8, 3.8], "spacing_Å": 4.4, "hidden_share": 0.62, "widest_opening_Å": 5.7, "charge_e": -1.02, "dipole_e_Å": 1.5, "work_function_eV": 3.41}, {"molecules": 5, "per_nm2": 3.2, "bonds_to_the_face": {"N–Ru": {"for_each_molecule": 4.4, "mean_Å": 2.13}, "C–Ru": {"for_each_molecule": 0.6, "mean_Å": 2.3}}, "heights_Å": [3.6, 3.7, 3.7, 3.8, 3.8], "spacing_Å": 4.8, "hidden_share": 0.79, "widest_opening_Å": 2.0, "charge_e": -1.04, "dipole_e_Å": 1.77, "work_function_eV": 3.07}, {"molecules": 6, "per_nm2": 3.8, "is": "the full layer", "bonds_to_the_face": {"N–Ru": {"for_each_molecule": 3.7, "mean_Å": 2.1}, "C–Ru": {"for_each_molecule": 0.2, "mean_Å": 2.34}}, "heights_Å": [3.6, 3.7, 3.8, 3.8, 3.8, 3.8], "spacing_Å": 3.9, "hidden_share": 0.89, "widest_opening_Å": 1.8, "charge_e": -0.94, "dipole_e_Å": 1.81, "work_function_eV": 3.03}, {"molecules": 7, "per_nm2": 4.4, "is": "one more than the full layer", "bonds_to_the_face": {"N–Ru": {"for_each_molecule": 3.4, "mean_Å": 2.09}, "C–Ru": {"for_each_molecule": 0.1, "mean_Å": 2.46}}, "heights_Å": [3.7, 3.7, 3.8, 3.8, 3.8, 3.8, 6.4], "spacing_Å": 3.5, "hidden_share": 0.95, "widest_opening_Å": 0.8, "charge_e": -0.89, "dipole_e_Å": 1.53, "work_function_eV": 3.36}]}, "full_layer": {"criterion": "By our own criterion the layer is full once further molecules would each gain over 1.6 eV less than the first, on average. That includes 0.2 eV, as its first molecule lies deeper than in the separate calculation on the clean face. The rest is, roughly and within bounds of our own, how much more weakly a molecule could bind and still be taken up and stay at 200 °C.", "molecules": 6, "per_nm2": 3.8, "count_by_each_method_among_the_listed_coverages": {"r²SCAN+rVV10": 6, "rev-vdW-DF2": 6, "optB88-vdW": 7, "RPBE": 7}}, "values": [{"quantity": "the energy of adding the first molecule", "eV": {"r²SCAN+rVV10": -3.58, "rev-vdW-DF2": -3.25, "optB88-vdW": -3.21, "RPBE": -1.77}, "agreement": "The slab's 3 methods with dispersion agree on the sign, and span 0.37 eV, or 10% of r²SCAN+rVV10's value. RPBE, without dispersion, has the same sign as r²SCAN+rVV10."}, {"quantity": "the mean energy of adding a molecule, up to the full layer", "eV": {"r²SCAN+rVV10": -3.23, "rev-vdW-DF2": -2.9, "optB88-vdW": -2.95, "RPBE": -1.33}, "agreement": "The slab's 3 methods with dispersion agree on the sign, and span 0.33 eV, or 10% of r²SCAN+rVV10's value. RPBE, without dispersion, has the same sign as r²SCAN+rVV10."}], "notes": ["On a 3×3 mesh of k-points, r²SCAN+rVV10 moves the first molecule's energy by +0.05 eV (1%).", "On a 3×3 mesh of k-points, r²SCAN+rVV10 moves the full layer's mean energy by +0.01 eV (0%)."], "structure": {"about": "The full layer as r²SCAN+rVV10 relaxed it, in Å, without the hydrogens on carbon. The vacuum lies along +z.", "cell_in_the_plane": [[13.49, 0.0], [-6.74, 11.68]], "molecules": ["C 4.67 8.99 14.97; N 3.91 9.95 14.30; C 2.93 10.60 14.87; N 2.10 11.35 14.14; N 5.34 8.12 14.35; H 1.36 11.84 14.65", "C 10.00 4.15 14.98; N 9.29 5.16 14.32; C 8.31 5.83 14.88; N 7.53 6.62 14.14; N 10.65 3.25 14.37; H 6.75 7.10 14.64", "C 6.16 2.30 14.96; N 5.45 3.30 14.33; C 4.89 4.31 15.00; N 4.26 5.26 14.37; N 6.70 1.31 14.35; H 3.85 6.01 14.92", "C 1.18 7.60 14.96; N -0.04 7.77 14.32; C -1.18 7.97 14.99; N -2.31 8.04 14.35; N 2.29 7.51 14.35; H -3.10 8.47 14.86", "C -5.35 10.35 14.95; N -6.41 10.95 14.28; C -7.21 11.80 14.96; N -8.07 12.52 14.33; N -4.32 9.89 14.36; H -8.62 13.24 14.82", "C 0.80 3.47 14.46; N 2.08 2.93 14.24; C 2.54 1.88 14.92; N 3.41 1.05 14.39; N 0.37 4.56 13.84; H 3.65 0.28 15.00"], "atoms_of_the_face_that_they_are_bonded_to": "Ru 12.10 0.79 12.28; Ru 9.41 0.73 12.32; Ru 6.67 0.86 12.40; Ru 3.98 0.80 12.37; Ru 10.75 3.11 12.37; Ru 5.38 3.16 12.27; Ru 2.66 3.12 12.25; Ru 0.00 3.11 12.30; Ru 9.46 5.42 12.28; Ru 6.79 5.49 12.29; Ru 4.06 5.44 12.33; Ru 1.33 5.42 12.28; Ru -1.29 5.41 12.30; Ru 8.09 7.72 12.34; Ru 5.35 7.84 12.35; Ru 2.63 7.76 12.40; Ru -0.01 7.82 12.27; Ru -2.65 7.80 12.33; Ru 6.75 10.19 12.30; Ru 4.03 10.09 12.26; Ru 1.34 10.18 12.33; Ru -4.08 10.08 12.36"}, "run_times": ["search for a layer's packing with the learned potential PET-MAD and D3(BJ), 9 runs (108 to 172 atoms): 212 to 524 s each on 32 vCPUs (Intel Xeon).", "r²SCAN+rVV10 relaxation, with the learned potential PET-MAD choosing the steps, 4 runs (100 to 164 atoms): 84 to 451 s each on 16 vCPUs (AMD EPYC, Intel Xeon).", "r²SCAN+rVV10 single point, with a search for lower electronic states, 12 runs (100 to 172 atoms): 1,199 to 3,423 s each on 16 vCPUs (AMD EPYC, Intel Xeon).", "anneals by molecular dynamics, and relaxations with a learned potential, and not DFT, 9 runs (108 to 172 atoms): 94 to 162 s each on one shared H100.", "r²SCAN+rVV10 start of a relaxation, with the learned potential PET-MAD choosing the steps, 45 runs (108 to 172 atoms): 150 to 1,742 s each on 16 vCPUs (AMD EPYC, Intel Xeon).", "r²SCAN+rVV10 relaxation of a molecule in the DFT code, with the learned potential PET-MAD choosing the steps (8 atoms): 347 s on 8 vCPUs (Intel Xeon).", "r²SCAN+rVV10 single point of a molecule in the DFT code, with a search for lower electronic states (8 atoms): 307 s on 8 vCPUs (Intel Xeon).", "search for a layer's weakest molecule with the learned potential PET-MAD and D3(BJ) (148 atoms): 76 s on 16 vCPUs (AMD EPYC).", "rev-vdW-DF2 single point, with a search for lower electronic states, 9 runs (100 to 156 atoms): 384 to 2,288 s each on 16 vCPUs (AMD EPYC, Intel Xeon).", "optB88-vdW single point, with a search for lower electronic states, 9 runs (100 to 156 atoms): 514 to 2,213 s each on 16 vCPUs (AMD EPYC, Intel Xeon).", "RPBE single point, with a search for lower electronic states, 9 runs (100 to 156 atoms): 387 to 1,836 s each on 16 vCPUs (AMD EPYC, Intel Xeon).", "rev-vdW-DF2 single point of a molecule in the DFT code, with a search for lower electronic states (8 atoms): 62 s on 8 vCPUs (Intel Xeon).", "optB88-vdW single point of a molecule in the DFT code, with a search for lower electronic states (8 atoms): 53 s on 8 vCPUs (Intel Xeon).", "RPBE single point of a molecule in the DFT code, with a search for lower electronic states (8 atoms): 35 s on 8 vCPUs (Intel Xeon).", "r²SCAN+rVV10 single point, with a search for lower electronic states, 3 runs (100 to 148 atoms): 690 to 806 s each on 32 vCPUs (AMD EPYC)."]}